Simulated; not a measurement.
{"formula": "K3PrTb2Te6", "space_group": "C2/m", "property": "band gap", "method": {"name": "HSE06, without phonons or spin–orbit coupling, but for the values that name the coupling", "program": "our DFT code", "known_error": "In our tests on six semiconductors with 4f electrons in the core, HSE06's gap was narrower than the measured one, mostly an edge of absorption, by 0.35 eV on average and by up to 0.6."}, "notes": ["HSE06's band edges were sought on its k-mesh, at points where the ground state's bands lie at or near their edges, and where its own levels pointed to a narrower gap. So a place that symmetry doesn't fix is usually taken from those bands, and is only rough.", "Real 4f levels can lie within the gap, and absorb light below it.", "Coordinates of k are in the reciprocal axes of the conventional cell.", "The remaining notes are on the crystal's structure and ground state.", "Pr and Tb are calculated as trivalent, with their 4f electrons held in the core, so those moments and levels are left out. Their PAW files are pslibrary's, regenerated with an added f projector that was set by agreement with VASP.", "The ground state's values with spin–orbit coupling are our DFT code's without it, plus the changes that VASP finds in r²SCAN, since our DFT code can't add it with our PAW files that hold 4f electrons in the core."], "caution": "The crystal's structure or ground state is in some doubt; see the notes after the results.", "structure": {"cell": {"a": 7.826, "b": 13.556, "c": 8.517, "beta": 107.85}, "sites": [["K", "2a", 0, 0, 0], ["K", "4g", 0, 0.3361, 0], ["Pr", "2d", 0, 0.5, 0.5], ["Tb", "4h", 0, 0.1671, 0.5], ["Te", "4i", 0.2295, 0, 0.7141], ["Te", "8j", 0.2427, 0.3291, 0.7152]], "relaxed_in": "r²SCAN+rVV10", "starting_structure": "a calculated one from the Alexandria database"}, "values": {"band_gap_eV": 1.88, "gap_type": "indirect", "valence_top_at": "Γ", "conduction_bottom_at": "zone-boundary point k = (0, 1, 0)", "least_direct_gap_eV": 2.51, "least_direct_gap_at": "near k = (0, 0.84, 0)", "band_gap_with_spin_orbit_eV": 1.58, "least_direct_gap_with_spin_orbit_eV": 2.38}, "ground_state": {"method": "r²SCAN+rVV10", "program": "our DFT code", "energy_above_hull_meV_per_atom": 2, "band_gap_eV": 1.52, "band_gap_with_spin_orbit_eV": 1.22, "magnetic_order_without_4f_moments": "none"}, "notes_on_the_results": {"notes": ["The gap with spin–orbit coupling is HSE06's, less the 0.30 eV that the coupling takes from the gap in VASP's r²SCAN on this structure. That is only an estimate, and may be too wide, since VASP's band edges weren't searched for. The least direct gap with it is estimated in the same way. The coupling can't be added in our DFT code, since our PAW files with 4f electrons in the core are only scalar-relativistic.", "The remaining notes are on the crystal's structure and ground state.", "The ground state's band edges weren't searched for again with spin–orbit coupling, so its gap with that may be too wide."]}, "run_times": {"this_property": ["Our DFT code, HSE06 single point with band energies (12 atoms, 3×3×3 k-mesh, bands at 8 k-points): 5.1 min on 16 vCPUs (Intel Xeon)."]}}